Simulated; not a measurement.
{"formula": "Pt2IrS6", "space_group": "C2/m", "property": "one free layer's structure and bands, and the energy to peel it off the crystal", "method": {"name": "r²SCAN+rVV10", "program": "dft", "known_error": "Layers with moments or a Hubbard U are all but untested against measurement, and in our tests of r²SCAN+rVV10 on others its exfoliation energies lay within the wide scatter of measurements for three crystals and 35% under the one measurement for a fourth, and of gapless layers only graphene has been compared, whose work function it put 0.3 eV too low."}, "notes": ["The layer's values leave out spin–orbit coupling.", "r²SCAN can give a metal moments that the real one lacks, so the layer's may be false, and so may the bands that it has with them.", "The shortest contact between the crystal's layers is S–S.", "The layer was relaxed with about 14 Å of vacuum between its images, keeping its symmetry, and wasn't tested for distortions or unstable vibrations. Its cell is converged to about 0.3% by its stress, with any steps made between relaxations in fixed cells.", "The space group and the ground state are the bulk crystal's, as are the sizes of the errors in the later notes, though their warnings about the method hold for the layer too."], "caution": "Some of these results are doubtful; see the notes after them.", "values": {"exfoliation_energy_meV_per_Å2": 26.0, "exfoliation_energy_meV_per_atom": 94, "exfoliation_energy_from_a_better_stacking_meV_per_Å2": 35.9, "layer_band_gap_eV": 0.0, "layer_states_at_fermi_level_per_eV_per_atom": 0.5, "layer_work_function_eV": 6.3, "layer_magnetic_order": "ferromagnetic", "layer_net_moment_μB_per_formula_unit": 0.89, "layer_thickness_between_outermost_nuclei_Å": 2.53, "layer_strain_when_freed_percent": -0.2, "layer_spacing_in_the_crystal_Å": 5.33, "shortest_contact_between_layers_Å": 3.47}, "structure": {"free_layer": {"layer_group_in_its_standard_setting": "c2/m11", "cell": {"a": 3.514, "b": 9.327, "gamma": 100.86}, "columns": ["element", "x", "y", "height_Å", "moment_within_its_sphere_μB"], "atoms": [["Pt", 0.3329, 0.6657, -0.015, 0.02], ["Pt", 0.6671, 0.3343, 0.015, 0.02], ["Ir", 0.0, 0.0, 0.0, 0.36], ["S", 0.7775, 0.5549, -1.264, 0.03], ["S", 0.4447, 0.8894, -1.229, 0.09], ["S", 0.111, 0.222, -1.223, 0.03], ["S", 0.889, 0.778, 1.223, 0.03], ["S", 0.5553, 0.1105, 1.229, 0.09], ["S", 0.2225, 0.4451, 1.264, 0.03]], "relaxed_in": "r²SCAN+rVV10"}, "bulk_crystal": {"cell": {"a": 10.842, "b": 3.522, "c": 9.784, "beta": 112.65}, "sites": [["Pt", "4i", 0.3325, 0, 0.6666], ["Ir", "2a", 0, 0, 0], ["S", "4i", 0.008, 0, 0.2448], ["S", "4i", 0.3269, 0, 0.4193], ["S", "4i", 0.3427, 0, 0.914]], "relaxed_in": "r²SCAN+rVV10", "starting_structure": "a calculated one from the Alexandria database"}}, "ground_state": {"method": "r²SCAN+rVV10", "program": "dft", "energy_above_hull_meV_per_atom": 83, "magnetic_order": "none"}, "notes_on_the_results": {"notes": ["By an estimate from runs of rigid layers, the crystal would gain 9.9 meV/Å² by sliding its layers to another stacking.", "Unlike the crystal, the free layer has moments, from a start with parallel spins, which alone was tried."]}, "run_times": {"this_property": ["r²SCAN+rVV10 single point, 12 runs (9 atoms): from 15 s (96 k-points, cell with vacuum) to 36 s (1,248 k-points) on 16 vCPUs (AMD EPYC), summing to 5.2 min.", "r²SCAN+rVV10 relaxation in a fixed cell, 4 runs (9 atoms, 96 k-points, spin-polarised, cell with vacuum): from 27 s to 38 s (both of those: 5 steps) on 16 vCPUs (AMD EPYC), summing to 2.1 min.", "r²SCAN+rVV10 single point with band energies, 3 runs (9 atoms, 96 k-points, spin-polarised, cell with vacuum): from 26 s (bands at 114 k-points) to 34 s (bands at 50 k-points) on 16 vCPUs (AMD EPYC), summing to 93 s.", "Together these used 2.4 vCPU-hours."]}}